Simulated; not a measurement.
{"formula": "Mg2CoRhAs2", "space_group": "Ibam", "property": "orbital make-up of the electronic states", "method": {"name": "r²SCAN, with Löwdin's projections of the states", "program": "our DFT code", "known_error": "In our tests on 61 crystals, our DFT code and VASP agreed within 0.05 eV on a centre and 1 point on a share nine times in ten, but another choice of orbitals often changes a share by 10 to 60% of itself, and typically moves a centre by 0.1 eV, or by 0.3 for an early metal's d and 0.7 for a metal's p."}, "notes": ["Our DFT code projects the states on free atoms' orbitals, made orthogonal by Löwdin's method, and our own script averages over energy, so counts and shares are approximate.", "A shell's centre is the mean energy of the middle 80% of its filled states, over all its element's atoms, and its marks are the means around their 10% and 90% points. Its count includes its share of the bonds, so a formally empty shell has one too.", "Energies are from the Fermi level, and states are counted down to −12 eV, or −17 for As 4s and As 4p. A shell may have gaps between its marks, so its centre is a mean and needn't be a level. Weight in a distant band can pull a mark far out, and the centre too.", "Densities of states are of both spins, and are converged to about 5%, except beside narrow peaks and in dips. Those at the Fermi level are averaged over about 0.1 eV, so beside a steep edge they take in its tail.", "The rest of the states lies in shells that aren't named, such as most elements' outer s, or in no orbital, as between the atoms. Most metals' empty p shells aren't projected on, so their neighbours' counts and shares take in part of that weight.", "The remaining notes are on the crystal's structure and ground state.", "r²SCAN puts the magnetic metals Cr, Fe and Co too low in energy beside many of their compounds, so one that has been made can seem unstable, most of all where that element is among its competing phases.", "r²SCAN can give a metal moments that are too large, or that the real one lacks, and can choose the wrong order."], "structure": {"cell": {"a": 5.713, "b": 12.037, "c": 5.66}, "sites": [["Mg", "8j", 0.2393, 0.3439, 0], ["Co", "4a", 0, 0, 0.25], ["Rh", "4b", 0.5, 0, 0.25], ["As", "8j", 0.2246, 0.1205, 0]], "relaxed_in": "r²SCAN", "starting_structure": "a calculated one from the Alexandria database"}, "values": {"filled_shells": {"Co 3d": {"electrons_per_atom": 7.9, "centre_eV": -2.11, "lower_mark_eV": -4.3, "upper_mark_eV": -0.6}, "Rh 4d": {"electrons_per_atom": 8.5, "centre_eV": -2.84, "lower_mark_eV": -5.2, "upper_mark_eV": -1.0}, "As 4s": {"electrons_per_atom": 1.7, "centre_eV": -11.99, "lower_mark_eV": -12.8, "upper_mark_eV": -7.6}, "As 4p": {"electrons_per_atom": 4.2, "centre_eV": -4.21, "lower_mark_eV": -6.3, "upper_mark_eV": -1.1}}, "states_at_the_fermi_level_per_eV_per_atom": 0.39, "mean_states_per_eV_per_atom_in_ranges_from_the_fermi_level": {"−1.5 to 0 eV": 0.76, "−0.3 to 0 eV": 0.48, "0 to 0.3 eV": 0.32, "0 to 1.5 eV": 0.43}, "shares_at_the_fermi_level_percent": {"Co 3d": 33, "As 4p": 32, "Rh 4d": 18, "As 4s": 2, "the rest": 15}, "states_at_the_fermi_level_per_eV_per_atom_of_its_element": {"Co 3d": 0.78, "Rh 4d": 0.43, "As 4s": 0.018, "As 4p": 0.38}}, "ground_state": {"method": "r²SCAN", "program": "our DFT code", "energy_above_hull_meV_per_atom": 102, "magnetic_order": "antiferromagnetic"}, "notes_on_the_results": {"notes": ["Within 1.5 eV of the Fermi level the density of states, per eV and atom and averaged over about 0.1 eV, is highest (1.16) at −1.40 eV. It stays above half of that from −1.53 to −0.28 eV, which reaches beyond those 1.5 eV. Within 1.5 eV of the Fermi level it is lowest (0.24) at the upper end of that range."]}, "run_times": {"this_property": ["Our DFT code, r²SCAN single point with density of states (24 atoms, 7×7×7 k-mesh, 13×13×13 k-mesh for the density of states, spin-polarised): 7.4 min on 16 vCPUs (Intel Xeon)."]}}